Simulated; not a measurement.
{"formula": "Pd2Pt5Bi", "space_group": "Pbam", "property": "electric field gradients and quadrupole couplings", "method": {"name": "r²SCAN", "program": "our DFT code", "known_error": "These runs use's own PAW data, which differ from the ground state's."}, "notes": ["Spin–orbit coupling is left out, which can move the gradients at and beside Pt and Bi. In our tests it moved some heavy elements' by next to nothing, and Bi's in Bi₂Se₃ by over half."], "caution": "Some of these results are doubtful; see the notes after them.", "structure": {"cell": {"a": 5.675, "b": 11.331, "c": 4.045}, "sites": [["Pd", "4g", 0.2371, 0.377, 0], ["Pt", "2b", 0, 0, 0.5], ["Pt", "4g", 0.2249, 0.1329, 0], ["Pt", "4h", 0.0228, 0.751, 0.5], ["Bi", "2d", 0, 0.5, 0.5]], "relaxed_in": "r²SCAN", "starting_structure": "a calculated one from the Alexandria database"}, "values": {"sites": {"Pd": {"Vzz_1e21_V_per_m2": -3.78, "asymmetry": 0.56, "isotope": "105Pd", "quadrupole_coupling_size_MHz": 60.3, "highest_NQR_line_MHz": 17.1}, "Pt1": {"Vzz_1e21_V_per_m2": 15.3, "asymmetry": 0.03}, "Pt2": {"Vzz_1e21_V_per_m2": -7.02, "asymmetry": 0.03}, "Pt3": {"Vzz_1e21_V_per_m2": 6.12, "asymmetry": 0.08}, "Bi": {"Vzz_1e21_V_per_m2": -11.1, "asymmetry": 0.87, "Vzz_axis": "at 50° to its shortest bond (to Pd)", "isotope": "209Bi", "quadrupole_coupling_size_MHz": 113, "highest_NQR_line_MHz": 17.6}}}, "ground_state": {"method": "r²SCAN", "program": "our DFT code", "energy_above_hull_meV_per_atom": 61, "magnetic_order": "none"}, "notes_on_the_results": {"notes": ["The gradients are for atoms at rest. Vzz is the tensor's principal value of largest size. A coupling is the size of eQVzz/h, for the isotope's tabulated quadrupole moment Q (Stone, IAEA, INDC(NDS)-0833, 2021, and for Bi arXiv:2503.19488). A site's number counts its element's sites in the structure's order.", "By Löwdin's projections in our DFT code, Bi's p orbital along the axis of Vzz holds 1.02 electrons, and the two across it 0.99 each on average. These counts move charge from anions to cations, so they compare only between sites with like neighbours, and to about 0.03 electron. In our tests an imbalance of under 0.2 electron followed the gradient poorly.", "The gradient at Pd, Pt1, Pt2 and Pt3 is what is left of large parts that cancel. In our repeats of gradients over 0.3 × 10²¹ V/m² that passed our other checks, our DFT code's and VASP's sizes differed by over a quarter at 3 of 36 sites of Pd.", "At Pd, Pt1, Pt2 and Pt3, a coarser mesh of k-points may change the gradient by up to a quarter, or by 0.04 × 10²¹ V/m² where it is small.", "We haven't compared a gradient at Pt1, Pt2 and Pt3 with measurement, so the known error doesn't cover it.", "Where the asymmetry is near 1, Vzz's sign and axis say little."]}, "run_times": {"this_property": ["Our DFT code, r²SCAN single point with electric field gradients (16 atoms, 704 k-points): 1.8 min on 4 vCPUs (Intel Xeon).", "Our DFT code, r²SCAN single point with electric field gradients on a coarser k-mesh as a check (16 atoms, 324 k-points): 63 s on 4 vCPUs (Intel Xeon).", "Our DFT code, r²SCAN single point (16 atoms, 324 k-points): 26 s on 16 vCPUs (Intel Xeon).", "Together these used 18 vCPU-minutes."]}}